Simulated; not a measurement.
{"formula": "BN", "space_group": "P6_3/mmc", "property": "point defect", "of": {"defect": "interstitial Al"}, "method": {"name": "r²SCAN+rVV10 supercell at one k-point, searched from several starting structures in PBEsol, corrected for its size, and set against HSE06's band edges, with the energies of the states that are stable or nearly so from a larger supercell of 200 atoms", "program": "VASP 6.6.1, with our DFT code for the band edges and the permittivity, and pydefect 0.10.1 for the correction", "known_error": "This sort of defect wasn't checked systematically, but donors' levels deeper than 0.1 eV were 0.4 eV from measured ones on average, and anion vacancies' 0.6 eV; formation energies were 0.5 eV off for Schottky and Frenkel pairs, nearly all in halides, and a like calculation of neutral oxygen vacancies was 0.8 eV off; those tests had no larger supercell."}, "notes": ["Charges from +3 to −3 were calculated, in a supercell of 96 atoms whose images lie 9.9 Å apart. There, at one mean-value k-point, away from Γ, VASP relaxed twelve defect structures with PBEsol, and then, with r²SCAN+rVV10, the best at each charge that the defect held. A relaxation stops, often at its first step in the second functional, once it is predicted to gain under 4 meV more in the first or 8 meV in the second, and that gain is counted. One that runs out of steps may have up to 50 meV left. The size correction (after Kumagai and Oba) uses a static permittivity of 3.2 to 6.3 by axis.", "The remaining notes are on the crystal's structure and ground state.", "The gap in r²SCAN+rVV10 is typically 20 to 30% too narrow, by our tests."], "caution": "Some of these results are doubtful; see the notes after them.", "structure": {"cell": {"a": 2.501, "c": 6.526}, "sites": [["B", "2c", "1/3", "2/3", 0.25], ["N", "2d", "1/3", "2/3", 0.75]], "relaxed_in": "r²SCAN+rVV10", "starting_structure": "a measured one from the Crystallography Open Database"}, "values": {"host_band_gap_eV": 5.52, "stable_charges": [3, 1, 0, -1, -2], "further_charges_may_be_stable": true, "transition_levels": [{"charges": "+3/+1", "above_valence_band_eV": 1.62, "below_conduction_band_eV": 3.89}, {"charges": "+1/0", "above_valence_band_eV": 3.99, "below_conduction_band_eV": 1.53}, {"charges": "0/-1", "above_valence_band_eV": 4.76, "below_conduction_band_eV": 0.76}, {"charges": "-1/-2", "above_valence_band_eV": 5.39, "below_conduction_band_eV": 0.13}], "formation_energy_with_fermi_level_at_valence_band_top_eV": {"+3": -0.41, "+2": 1.39, "+1": 2.85, "0": 6.84, "-1": 11.6, "-2": 16.98}, "formation_energy_with_fermi_level_in_mid_gap_eV": 5.6, "growth_for_these_energies": {"favours_the_defect": "most", "chemical_potentials_from_elements_at_0_K_eV": {"Al": -0.54}, "in_equilibrium_with": ["elemental B", "solid AlN from the Materials Project"]}, "unpaired_electrons": {"+3": 0, "+1": 0, "0": 1, "-1": 0, "-2": 1}, "capture_of_a_carrier": {"charge_before": 3, "captures": "electron", "zero_phonon_line_eV": 3.72, "relaxation_energy_eV": 1.19, "mean_phonon_energy_meV": 46, "huang_rhys_factor": 26.2, "classical_barrier_to_nonradiative_capture_eV": 1.34, "emission_peak_if_radiative_eV": 2.53, "emission_width_at_300_K_eV": 0.65}}, "ground_state": {"method": "r²SCAN+rVV10", "program": "our DFT code", "energy_above_hull_meV_per_atom": 0, "magnetic_order": "none"}, "notes_on_the_results": {"notes": ["Aligned by the mean electrostatic potential, HSE06's valence-band top lies 0.54 eV below r²SCAN+rVV10's, and its conduction-band bottom 0.23 eV above r²SCAN+rVV10's, whose gap is 4.76 eV with the supercell's settings. Unless it is said below, a deep level stays put while those edges move, so its depth changes by that edge's shift.", "With r²SCAN+rVV10, VASP also relaxed the states that are stable or nearly so in a larger supercell, of 200 atoms whose images lie 12.5 Å apart, and corrected them likewise. That changed their energies by +0.05 eV at +3, −0.02 eV at +2, −0.09 eV at +1, −0.26 eV at 0, −0.11 eV at −1 and −0.29 eV at −2. Left free in that cell, the defect and its images dragged whole layers along, by 0.3 Å at a charge of −2, as one defect in a large crystal couldn't. So that change is from a second relaxation, with the mean position of each layer's distant atoms held in its plane, which ended 0.10 eV higher. In a large crystal the layers' shear near the defect might regain part of that. The results include those changes, while the structures, the relaxation that follows a capture and the energy of any state that wasn't run there are the first cell's. Counting from the valence-band top, the first cell alone gave (+3/+1) at 1.69 eV; (+1/0) at 4.16 eV; (0/−1) at 4.62 eV. A still larger cell might move (+1/0), (0/−1) and (−1/−2) by up to as much again, either way.", "The structure changes from the first supercell to the larger, by about 0.6 Å at a charge of 0. So the energy at such a charge is that of the new form, while any structure that is described for it is the first cell's, which a larger crystal may not have.", "The level (+3/+1) takes more than one electron at once (negative U), and there the charge +2 lies 0.17 eV higher.", "At a charge of +3, it has 6 N at 2.08 Å and 6 B at 2.31 Å. At a charge of +1, it has 6 N at 2.55 to 2.58 Å and 6 B at 2.56 to 2.59 Å. At a charge of 0, with one unpaired electron and 48% of the atoms' spin on one Al, one B and one N, it has 6 B at 2.41 to 2.60 Å and 6 N at 2.51 to 2.71 Å. At a charge of −1, it has 2 B at 2.10 Å and 2 N at 2.56 Å. At a charge of −2, with one unpaired electron and 61% of the atoms' spin on two B and one Al, it has 4 B at 2.10 to 2.55 Å and 2 N at 2.33 to 2.46 Å, and one N atom has moved 1.1 Å away from it.", "From its element at 0 K, whatever else that would form, it costs 0.54 eV less.", "At a charge of +3 the defect can capture an electron from the conduction-band bottom, which frees 3.72 eV. The atoms then move, by 4.2 amu^½ Å in mass-weighted distance, and give 1.19 eV to phonons, so the emission peaks at 2.53 eV. Of that relaxation, 0.12 eV is the correction for the cell's size, mostly for the ions' polarisation beyond it. The motion and its forces are only those within the cell. By the forces that set off that motion, the phonons' mean energy is 46 meV, and so the Huang–Rhys factor is 26. That makes the band 0.55 eV wide at half its height in the cold, and 0.65 eV at 300 K. The two states' parabolas cross 1.3 eV up, which is the classical barrier to capture without light. Any error in HSE06's gap passes into these energies. This capture is at the level (+3/+2), 1.79 eV above the valence-band top and 3.72 eV below the conduction-band bottom. That isn't among the levels above, since the state at a charge of +2 misses being stable by 0.17 eV where it comes nearest. In that state, with one unpaired electron and 55% of the atoms' spin on one Al, it has 6 N at 2.35 Å and 6 B at 2.45 Å. Stiff modes rule the phonons' mean energy, so the Huang–Rhys factor is a lower bound. In our tests in GaN, this method's emission peaks were 0.15 to 0.9 eV too low.", "That near the conduction-band bottom, and at so high a charge, (−1/−2) may not lie in the gap at all, given the error of the correction for the cell's size.", "With the Fermi level at the valence-band top, the formation energy is 23.65 eV at a charge of −3. By these runs that charge is never stable, and in a larger cell the defect may not keep it.", "N₂ is taken as no richer than at 1000 K and 1 bar, and all else is at 0 K. With the Fermi level less than 0.14 eV above the valence-band top its energy is below zero, so it would form until it had pushed the Fermi level back.", "The size correction reaches 4.1 eV in the first supercell, so the energy at a charge of +3 and +2 is less sure. The level (−1/−2) lies inside r²SCAN's own conduction band, and would leave the gap if it moved with that edge to HSE06's. Each charge's spin was chosen at a k-point that splits degenerate levels, and in PBEsol unless another came close there, so a higher one may be the true one. Only its likeliest places were calculated, so a lower one may have been missed. Only the nearest neighbours are listed, so longer bonds may be left out. HSE06 often makes so wide a gap too narrow, by a few tenths of an eV or, in the widest, by over 2 eV, so levels may lie further from one edge or both than is given, and one just inside the true gap may be missed. The edges' error also passes into the formation energies of charged states, and of those with a shallow or localised carrier."]}, "run_times": {"this_property": ["Our DFT code, r²SCAN single point, 2 runs (4 atoms): 3 s (324 k-points) and 7 s (1,350 k-points) on 4 vCPUs.", "Our DFT code, r²SCAN single point with band energies, 4 runs (4 atoms): from 2 s (720 k-points, bands at 4 k-points) to 4 s (324 k-points, bands at 140 k-points) on 4 vCPUs, summing to 12 s.", "Our DFT code, HSE06 single point with band energies (4 atoms, 192 k-points, bands at 6 k-points): 12 s on 16 vCPUs (AMD EPYC).", "Our DFT code, r²SCAN DFPT Γ-point phonons, permittivity and Born charges with their ground state (4 atoms, 324 k-points, further k-points of its own for the field's response): 8 s on 4 vCPUs (Intel Xeon 6975P-C).", "pydefect, finite-size charge corrections, 24 runs: 2 to 4 s each on 4 vCPUs (AMD EPYC), summing to 66 s.", "Its runs, timed or not, include those on the perfect crystal, and any on an element, but not those behind its hull of competing phases."]}}